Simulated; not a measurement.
{"formula": "La8GeAs5", "space_group": "I-4", "property": "plasma frequency and Fermi velocity", "method": {"name": "r²SCAN+rVV10", "program": "The DFT code and BoltzTraP2 26.3.1", "known_error": "In our tests on 28 metals, its plasma frequencies missed the measured ones by 13% in the median and were mostly too high, most of all in the magnets Fe and FeSn, at 1.7 and 2.6 times the measured."}, "notes": ["BoltzTraP2 interpolated the bands from 192 irreducible k-points. The sums over the Fermi surface are at 300 K, without spin–orbit coupling. The plasma frequency is Drude's, unscreened. All electrons are taken to have one mean free path λ, which isn't calculated. Correlations that make electrons heavier are left out."], "structure": {"cell": {"a": 9.211, "c": 9.203}, "sites": [["La", "8g", 0.0649, 0.3193, 0.9417], ["La", "8g", 0.0682, 0.1824, 0.3064], ["Ge", "2a", 0, 0, 0], ["As", "2c", 0, 0.5, 0.25], ["As", "8g", 0.1259, 0.2478, 0.625]], "relaxed_in": "r²SCAN+rVV10", "starting_structure": "a calculated one from the Alexandria database"}, "values": {"plasma_frequency_eV": 2.11, "rms_fermi_velocity_1e5_m_per_s": 2.18, "resistivity_times_mean_free_path_1e-16_ohm_m2": 25.4, "lowest_plasma_frequency_eV": 2.09, "highest_plasma_frequency_eV": 2.15, "resistivity_times_mean_free_path_along_best_axis_1e-16_ohm_m2": 25.4, "resistivity_times_mean_free_path_along_worst_axis_1e-16_ohm_m2": 25.4}, "ground_state": {"method": "r²SCAN+rVV10", "program": "dft", "energy_above_hull_meV_per_atom": 18, "magnetic_order": "none"}, "notes_on_the_results": {"notes": ["The plasma frequency is 2.09 eV in the ab plane and 2.15 along c, with a root mean square of 2.11. On their own k-mesh, these sums have 1.00 states per eV and atom at the Fermi level."]}, "run_times": {"this_property": ["r²SCAN+rVV10 single point with band energies, 5 runs (14 atoms, 108 k-points): from 15 s (bands at 32 k-points) to 83 s (bands at 320 k-points) on 16 vCPUs (AMD EPYC), summing to 4.2 min.", "BoltzTraP2, band interpolation and Boltzmann transport, 3 runs (14 atoms, 6 bands): from 4 s (32 irreducible k-points) to 4 s (192 irreducible k-points) on 4 vCPUs (AMD EPYC), summing to 12 s.", "Together these used 67 vCPU-minutes."]}}